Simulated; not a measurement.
{"formula": "Ag2HgSnTe3S", "space_group": "Cm", "property": "point defect", "of": {"defect": "N on Te's site", "site": ["Te", "4b", 0.1214, 0.2446, 0.7298]}, "method": {"name": "r²SCAN+rVV10 supercell at one k-point, searched from several starting structures in PBEsol, corrected for its size, and set against HSE06's band edges", "program": "VASP 6.6.1, with our DFT code for the band edges and the permittivity, and pydefect 0.10.1 for the correction", "known_error": "Twenty-four acceptors' levels were 0.26 eV from measured ones on average, and mostly too deep; formation energies were 0.5 eV off for Schottky and Frenkel pairs, nearly all in halides, and a like calculation of neutral oxygen vacancies was 0.8 eV off."}, "notes": ["Charges from +1 to −1 were calculated, in a supercell of 48 atoms whose images lie 11.8 Å apart. There, at one mean-value k-point, away from Γ, VASP relaxed eleven defect structures with PBEsol, and then, with r²SCAN+rVV10, the best at each charge that the defect held. A relaxation stops, often at its first step in the second functional, once it is predicted to gain under 4 meV more in the first or 8 meV in the second, and that gain is counted. One that runs out of steps may have up to 50 meV left. The size correction (after Kumagai and Oba) uses a static permittivity of 12.9 to 16.4 by axis, from our DFT code's perturbation theory with r²SCAN. That functional gives this crystal a direct gap of only 0.28 eV, so the permittivity is a rough one, from a coarse k-mesh that avoids the points of high symmetry. Of two sites it is on the one that is lowest at a charge of −1, by 0.07 eV in PBEsol. Its other charges were started only there, and on another site its levels may differ.", "N₂ is taken as no richer than at 1000 K and 1 bar, and all else is at 0 K.", "Only the nearest neighbours are listed, so longer bonds may be left out.", "The remaining notes are on the crystal's structure and ground state.", "The ground state's two gaps alone don't show whether spin–orbit coupling has inverted the bands.", "r²SCAN+rVV10 puts Cu's and Ag's filled d levels too high, so such a compound's gap is typically 0.6 to 1.1 eV too narrow, and can close."], "caution": "Some of these results are doubtful; see the notes after them.", "structure": {"cell": {"a": 8.739, "b": 8.94, "c": 7.628, "beta": 124.69}, "sites": [["Ag", "4b", 0, 0.219, 0], ["Hg", "2a", 0.5279, 0, 0.4713], ["Sn", "2a", 0.0243, 0, 0.4622], ["Te", "2a", 0.6351, 0, 0.1879], ["Te", "4b", 0.1214, 0.2446, 0.7298], ["S", "2a", 0.1451, 0, 0.2423]], "relaxed_in": "r²SCAN+rVV10", "starting_structure": "a calculated one from the Open Quantum Materials Database"}, "values": {"host_band_gap_eV": 0.55, "stable_charges": [0, -1], "transition_levels": [{"charges": "0/-1", "above_valence_band_eV": 0.03, "below_conduction_band_eV": 0.52, "kind": "shallow acceptor"}], "formation_energy_with_fermi_level_at_valence_band_top_eV": {"+1": 4.27, "0": 3.94, "-1": 3.97}, "formation_energy_with_fermi_level_in_mid_gap_eV": 3.7, "growth_for_these_energies": {"favours_the_defect": "most", "chemical_potentials_from_elements_at_0_K_eV": {"N": -1.03, "Te": 0.0}, "in_equilibrium_with": ["the phases into which the crystal would decompose, in its place", "N₂ gas at 1000 K and 1 bar", "elemental Te"]}}, "ground_state": {"method": "r²SCAN+rVV10", "program": "our DFT code", "energy_above_hull_meV_per_atom": 46, "magnetic_order": "none"}, "notes_on_the_results": {"notes": ["Aligned by the mean electrostatic potential, HSE06's valence-band top lies 0.27 eV below r²SCAN+rVV10's, and its conduction-band bottom 0.07 eV above r²SCAN+rVV10's, whose gap is 0.21 eV with the supercell's settings. These values leave out spin–orbit coupling, which narrows the ground state's gap by 0.10 eV. Unless it is said below, a deep level stays put while those edges move, so its depth changes by that edge's shift.", "The level (0/−1) is shallow: no deeper state of its hole was found by a search that began in PBEsol, and a hydrogen-like model with a calculated band mass of 0.44 free-electron masses binds it by roughly 0.028 eV. No positive state was found to be stable in the gap (though the crossing (+1/−1) lies only 0.15 eV inside the valence band).", "At a charge of −1, it has 1 Sn at 2.04 Å, 1 Hg at 2.21 Å and 2 Ag at 2.24 Å, where Te had 2 Ag at 2.75 to 2.81 Å, 1 Sn at 2.77 Å and 1 Hg at 2.82 Å, and lies 0.3 Å off the site, and 2 Ag atoms have moved 0.6 to 0.7 Å towards the defect's site.", "At a charge of +1 it or the atoms near it can rearrange, but the best such structure that was found misses being stable by 0.32 eV where it comes nearest: it has 1 Sn at 2.06 Å, 2 Ag at 2.15 to 2.19 Å and 1 Hg at 2.25 Å, where Te had 2 Ag at 2.75 to 2.81 Å, 1 Sn at 2.77 Å and 1 Hg at 2.82 Å, and lies 0.4 Å off the site, and one Ag atom has moved 1.2 Å towards the defect's site.", "These energies put the crystal 46 meV per atom above its competing phases of other formulas, so it is taken as level with them, which narrows the chemical potentials' range or fixes them.", "At a charge of +1 at least one starting structure didn't settle, or rearranged the whole cell, and is left out."]}, "run_times": {"this_property": ["Our DFT code, r²SCAN single point, 2 runs (8 atoms): 10 s (36 k-points) and 34 s (144 k-points) on 4 vCPUs (Intel Xeon).", "Our DFT code, r²SCAN single point with band energies (8 atoms, 100 k-points, bands at 147 k-points): 38 s on 16 vCPUs (Intel Xeon).", "Our DFT code, r²SCAN single point with band energies, 3 runs (8 atoms, 100 k-points): from 17 s (bands at 15 k-points) to 20 s (bands at 20 k-points) on 4 vCPUs, summing to 56 s.", "Our DFT code, HSE06 single point with band energies, 2 runs (8 atoms, 75 k-points): 3.3 min (bands at 5 k-points) and 3.8 min (bands at 4 k-points) on 16 vCPUs (AMD EPYC).", "Our DFT code, HSE06 single point (8 atoms, 75 k-points): 2.4 min on 16 vCPUs (AMD EPYC).", "Our DFT code, r²SCAN single point with band energies (8 atoms, 75 k-points, bands at 4 k-points): 21 s on 4 vCPUs (AMD EPYC).", "Our DFT code, r²SCAN DFPT permittivity and Born charges with their ground state (8 atoms, 32 k-points): 2.2 min on 16 vCPUs (AMD EPYC).", "Our DFT code, r²SCAN DFPT Γ-point phonons with their ground state (8 atoms, 32 k-points): 12 min on 16 vCPUs (AMD EPYC).", "pydefect, finite-size charge corrections, 10 runs: 2 s each on 4 vCPUs (Intel Xeon), summing to 20 s.", "Its runs, timed or not, include those on the perfect crystal, and any on an element, but not those behind its hull of competing phases."]}}